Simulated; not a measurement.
{"formula": "La2Pt3CuSn4", "space_group": "P-4m2", "property": "relaxed structure and formation energy", "method": {"name": "r²SCAN", "program": "our DFT code", "known_error": "On alloys and other crystals with few anions or none in our tests, it missed measured formation enthalpies by 0.05 eV per atom and volumes by 1.5% on average. Its competing phases and elements may have used any of our builds. Put on one zero, their energies agreed within 0.13 meV per atom in nine of ten, but about one magnetic run in fifty ended in another state."}, "notes": ["A learned potential took the relaxation's first steps, and DFT finished it. No distortion of lower symmetry was looked for, except any that an order of spins or orbitals brings, so the crystal may be unstable against one.", "The values with spin–orbit coupling rest on a further run, with no atom moved. All the others leave it out. In our tests on six compounds, our DFT code and VASP differed by 0.01 eV per atom on average in the coupling's effect on the formation energy.", "The hull is built from a list of measured and predicted phases of these elements, in the same method. Most of those were relaxed by a learned potential and then loosely by DFT, which in a few left the potential's cell as it was.", "In our tests the cohesive energies of 22 transition metals missed by 0.4 eV per atom on average, and a compound carries its elements' errors in proportion.", "The states at the Fermi level are averaged over about 0.1 eV.", "A label such as Pt1 counts that element's sites, in the structure's order.", "The formation energy is relative to double hcp La, fcc Pt, fcc Cu and grey Sn.", "Our list of phases has no other structure of this formula, so none was compared.", "r²SCAN puts grey tin, the reference for Sn, about 0.1 eV per atom too far below white tin, the metal (against the real difference in Mehl et al., arXiv:2010.07168). So a metal's formation energy can be about 0.1 eV too high for each Sn atom, as our fit to measured intermetallics also finds, with a wide scatter. That changes its energy above the hull only where elemental Sn is a competing phase."], "values": {"formation_energy_eV_per_atom": -0.879, "energy_above_hull_meV_per_atom": 13, "cohesive_energy_eV_per_atom": 5.06, "band_gap_eV": 0.0, "states_at_fermi_level_per_eV_per_atom": 0.41, "unenhanced_sommerfeld_coefficient_mJ_per_K2_per_mol_of_atoms": 0.97, "density_g_per_cm3": 10.36, "volume_Å3_per_atom": 22.47, "magnetic_order": "none", "formation_energy_with_spin_orbit_eV_per_atom": -0.862, "band_gap_with_spin_orbit_eV": 0.0, "states_at_fermi_level_with_spin_orbit_per_eV_per_atom": 0.42, "dimensions_of_bonding": 3, "is_polar": false, "nearest_neighbours_Å": {"Pt–Sn": 2.63, "Cu–Sn": 2.66, "La–Pt": 3.45}, "neighbours": {"La": "6 Pt (2 at 3.45 and 4 at 3.52 Å), 2 Cu at 3.45 Å and 8 Sn (4 at 3.46 and 4 at 3.61 Å) [1 more Sn at 3.95 Å]", "Pt1": "4 Sn at 2.66 Å, 4 Cu at 3.23 Å and 4 La at 3.45 Å", "Pt2": "5 Sn (1 at 2.63 and 4 at 2.68 Å) and 4 La at 3.52 Å", "Cu": "4 Sn at 2.66 Å, 4 Pt at 3.23 Å and 4 La at 3.45 Å", "Sn1 and Sn2": "4 Pt at 2.68 Å, 4 Sn at 3.23 Å and 4 La at 3.61 Å [distorted cuboctahedron]", "Sn3": "3 Pt (1 at 2.63 and 2 at 2.66 Å), 2 Cu at 2.66 Å and 4 La at 3.46 Å [1 more La at 3.95 Å]"}, "lowest_mixture_of_other_formulas": [{"formula": "La3Pt4Sn6", "space_group": "P2_1/m", "share_of_atoms": 0.65, "formation_energy_eV_per_atom": -0.992, "structure_is_by_analogy": true}, {"formula": "LaPt2Sn2", "space_group": "P2_1/c", "share_of_atoms": 0.25, "formation_energy_eV_per_atom": -0.991, "structure_is_by_analogy": true}, {"formula": "Cu", "share_of_atoms": 0.1}], "energy_above_that_mixture_meV_per_atom": 13}, "structure": {"cell": {"a": 4.568, "c": 10.767}, "sites": [["La", "2g", 0, 0.5, 0.2406], ["Pt", "1a", 0, 0, 0], ["Pt", "2g", 0, 0.5, 0.6298], ["Cu", "1b", 0.5, 0.5, 0], ["Sn", "1c", 0.5, 0.5, 0.5], ["Sn", "1d", 0, 0, 0.5], ["Sn", "2g", 0, 0.5, 0.874]], "relaxed_in": "r²SCAN", "before_relaxation": {"source": "a calculated one from the Alexandria database", "space_group": "P-4m2", "cell": {"a": 4.618, "c": 10.781}, "sites": [["La", "2g", 0, 0.5, 0.238], ["Pt", "1a", 0, 0, 0], ["Pt", "2g", 0, 0.5, 0.6299], ["Cu", "1b", 0.5, 0.5, 0], ["Sn", "1c", 0.5, 0.5, 0.5], ["Sn", "1d", 0, 0, 0.5], ["Sn", "2g", 0, 0.5, 0.874]]}}, "notes_on_the_results": {"notes": ["No lower state came from starting with parallel or opposed spins."]}, "run_times": {"relaxation_and_ground_state": ["The learned potential PET-MAD, first guess at the structure, which DFT may not use (10 atoms): 12 s on 4 vCPUs (AMD EPYC).", "Our DFT code, r²SCAN single point, 9 runs: from 12 s (10 atoms, 144 k-points, light settings) to 59 s (20 atoms, 72 k-points, spin-polarised, light settings) on 4 vCPUs (AMD EPYC), summing to 4.3 min.", "Our DFT code, r²SCAN single point, 2 runs (20 atoms, 72 k-points, spin-polarised, light settings): 26 to 29 s each on 16 vCPUs (AMD EPYC).", "Our DFT code, r²SCAN relaxation (10 atoms, 192 k-points, 4 steps): 13 s on 16 vCPUs (AMD EPYC).", "Our DFT code, r²SCAN single point with band energies (10 atoms, 196 k-points, bands at 121 k-points): 17 s on 16 vCPUs (AMD EPYC).", "Our DFT code, r²SCAN single point with density of states (10 atoms, 147 k-points, 1,176-point k-mesh for the density of states): 16 s on 16 vCPUs (AMD EPYC).", "Our DFT code, r²SCAN+SOC single point with density of states (10 atoms, 147 k-points, 1,176-point k-mesh for the density of states): 49 s on 16 vCPUs (AMD EPYC).", "Together these used 58 vCPU-minutes."]}}